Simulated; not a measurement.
{"formula": "Pd3PtIn2", "space_group": "Cmmm", "property": "optical response and colour of a metal", "method": {"name": "r²SCAN", "program": "dft", "known_error": "In our tests on 21 metals, its reflectance near 633 nm missed the measured one by 4 percentage points in the median, but by 19 to 28 in copper, TiN and AuAl₂, and in an earlier test by 38 in VN."}, "notes": ["The spectrum is that of independent particles, without local fields or spin–orbit coupling. The free electrons' damping isn't calculated, but taken as 0.1 eV. The transitions between bands are smeared by 0.1 eV, and their lifetimes, which would smooth peaks and dips, are left out.", "A reflectance is a flat surface's at normal incidence, and the colour is that of its mirror reflection in daylight. They and ε are means over polarisations. The film is free-standing and has that mean ε, and the sunlight is AM1.5G. The sphere is far smaller than the wavelength, and a value for a range is a mean over photon energy.", "The lowest plasmon is taken as the first energy at which ε₁ rises through zero with an ε₂ under 2, or under 5 if that zero is sharp."], "structure": {"cell": {"a": 4.112, "b": 12.332, "c": 3.914}, "sites": [["Pd", "2a", 0, 0, 0], ["Pd", "4i", 0, 0.3304, 0], ["Pt", "2c", 0.5, 0, 0.5], ["In", "4j", 0, 0.1555, 0.5]], "relaxed_in": "r²SCAN", "starting_structure": "a calculated one from the Alexandria database"}, "values": {"unscreened_plasma_energy_of_free_electrons_eV": 4.88, "least_unscreened_plasma_energy_over_polarisations_eV": 4.13, "polarisation_of_plasmon_and_onset": "along c", "lowest_plasmon_eV": null, "interband_onset_eV": null, "reflectance_percent": {"450 nm": 54, "550 nm": 57, "633 nm": 61, "650 nm": 61}, "permittivity_at_633_nm": {"ε1": -6.4, "ε2": 20}, "interband_ε2": {"0.5 eV": 42, "0.75 eV": 45, "1 eV": 42, "1.25 eV": 32, "1.5 eV": 23, "2 eV": 19, "3 eV": 11, "5 eV": 7.3}, "plasmonic_quality_−ε1/ε2_at_633_nm": 0.32, "colour_CIELAB": {"L*": 80, "a*": 1, "b*": 4, "C*": 4}, "sunlight_absorbed_by_an_opaque_piece_percent": 38, "daylight_through_a_10_nm_film_percent": 26, "width_of_hyperbolic_range_eV": 0.0, "absorption_of_a_small_sphere_in_water_um2_per_um3": {"400 to 700 nm": 19, "700 to 1350 nm": 4.8}, "mean_interband_ε2_from_800_to_2500_nm": 37}, "ground_state": {"method": "r²SCAN", "program": "dft", "energy_above_hull_meV_per_atom": 41, "magnetic_order": "none"}, "notes_on_the_results": {"notes": ["The free electrons' plasma energy is 4.88 eV (4.1 along a, 4.6 along b and 5.7 along c). The plasmon is given for light polarised along c, where the crystal conducts best. That polarisation's ε₁ first rises through zero at 8.74 eV, but with an ε₂ of 3.1 that is too damped to count as a plasmon. With such a loss a zero counts only if its width is under a fifth of its energy, and this one's width is 8.15 eV. That polarisation has no plasmon up to 24 eV.", "For light polarised along c, the ε₂ of the transitions between bands is already over 1 at 0.3 eV, the lowest energy that is looked at, so no onset is given.", "At 633 nm, depending on the polarisation, it reflects 62% along a, 61% along b and 59% along c, a contrast of 3 points.", "The absorption of a small sphere of it in water has no strong, clear peak between 0.5 and 5 eV, but rises to 61 μm² per μm³ by 5 eV. The sphere's plasmon needs ε₁ near −3.5 and a small ε₂.", "From 3.87 eV to 5.29 eV, ε₁ is negative for one polarisation and positive for another, and that is the widest of several such stretches. But to count as hyperbolic it has to be larger in size than ε₂ in both, and no such range is 0.05 eV wide. Within that stretch it comes nearest at 4.34 eV, where ε is 0.29 + 8.2i along a, 1.3 + 7.4i along b and −1.2 + 6.8i along c."]}, "run_times": {"this_property": ["r²SCAN single point with independent-particle optics (6 atoms, 576 k-points, 288-point k-mesh for the optics, 101 bands, k·p interpolation between the k-points): 85 s on 4 vCPUs (AMD EPYC)."]}}